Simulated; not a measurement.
{"formula": "Ca2LaRuO6", "space_group": "P2_1/c", "property": "altermagnetism and spin splitting", "method": {"name": "r²SCAN", "program": "dft", "known_error": "Its classing of a given order agreed with a second analysis for all 137 antiferromagnets in our tests, so it is as sure as the calculated order and structure."}, "notes": ["In the calculated order, spins are opposed in all of the Ru–Ru pairs at 5.60 Å and in none at 5.76 Å. The real crystal's pattern can be another.", "The remaining notes are on the crystal's structure and ground state.", "r²SCAN can choose the wrong magnetic order, or give one to a crystal that really has none."], "caution": "The crystal's structure or ground state is in some doubt; see the notes after the results.", "structure": {"cell": {"a": 5.597, "b": 5.959, "c": 9.906, "beta": 124.62}, "sites": [["Ca", "4e", 0.2504, 0.0525, 0.736], ["La", "2a", 0, 0, 0], ["Ru", "2d", 0.5, 0, 0.5], ["O", "4e", 0.1571, 0.0733, 0.2791], ["O", "4e", 0.2567, 0.6701, 0.0454], ["O", "4e", 0.4196, 0.228, 0.0834]], "relaxed_in": "r²SCAN", "starting_structure": "a guess, made by putting other elements into a known structure and scaling its cell"}, "values": {"is_altermagnet": false, "largest_spin_moment_within_a_sphere_μB": 1.62, "best_other_order_less_best_altermagnet_meV_per_magnetic_atom": -4.2}, "ground_state": {"method": "r²SCAN", "program": "dft", "energy_above_hull_meV_per_atom": 83, "magnetic_order": "antiferromagnetic"}, "notes_on_the_results": {"notes": ["It isn't an altermagnet, since a translation takes one spin's atoms to the other's, which makes the two spins' bands the same at every k-point. Of the orders that were searched, the best altermagnet lies 4.2 meV per Ru higher. That compares the best order of each sort on the structure and k-points of the search's rougher runs, and so leaves out what each gains by relaxing.", "The remaining notes are on the crystal's structure and ground state.", "The crystal lies 83 meV per atom above another structure of this formula, one from the Materials Project in space group Pc.", "Without a U, the gap in r²SCAN of a compound with moments on an open d shell can be several times too narrow.", "The ground state leaves out spin–orbit coupling, which is strong on Ru, and can change or remove the moments, and with them the order and any gap."]}}